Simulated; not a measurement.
{"formula": "LuBi3O6", "space_group": "R-3", "property": "point defect", "of": {"defect": "Cl on O's site", "site": ["O", "18f", 0.021, 0.1737, 0.869]}, "method": {"name": "r²SCAN supercell at one k-point, searched from several starting structures in PBEsol, corrected for its size, and set against HSE06's band edges", "program": "VASP 6.6.1, with our DFT code for the band edges and the permittivity, and pydefect 0.10.1 for the correction", "known_error": "Twenty donors' levels were 0.15 eV from measured ones on average, but the seven deeper than 0.1 eV were 0.4 off and the worst 1.4; formation energies were 0.5 eV off for Schottky and Frenkel pairs, nearly all in halides, and a like calculation of neutral oxygen vacancies was 0.8 eV off."}, "notes": ["Only the nearest neighbours are listed, so longer bonds may be left out. In such a compound of Bi, HSE06's gap may be too wide as well as too narrow, and the levels' depths err with it. The edges' error also passes into the formation energies of charged states, and of those with a shallow or localised carrier.", "The remaining notes are on the crystal's structure and ground state.", "With spin–orbit coupling a gap in r²SCAN is usually too narrow, so it needn't be nearer the real one than the gap without."], "caution": "Some of these results are doubtful; see the notes after them.", "values": {"host_band_gap_eV": 3.45, "stable_charges": [1], "further_charges_may_be_stable": true, "transition_levels": [], "formation_energy_with_fermi_level_at_valence_band_top_eV": {"+1": -0.29}, "formation_energy_with_fermi_level_in_mid_gap_eV": 1.43, "growth_for_these_energies": {"favours_the_defect": "most", "chemical_potentials_from_elements_at_0_K_eV": {"Cl": -2.68, "O": -2.14}, "in_equilibrium_with": ["the phases into which the crystal would decompose, in its place", "elemental Bi", "solid Bi₂O₃ from the Materials Project", "solid Lu₂O₃ from the Materials Project", "solid LuBi₂O₄Cl from the Materials Project"]}}, "structure": {"cell": {"a": 10.336, "c": 10.951}, "sites": [["Lu", "3a", 0, 0, 0], ["Lu", "3b", 0, 0, 0.5], ["Bi", "18f", 0.0494, 0.257, 0.2058], ["O", "18f", 0.021, 0.1737, 0.869], ["O", "18f", 0.0526, 0.202, 0.3921]], "relaxed_in": "r²SCAN", "starting_structure": "a calculated one from the Materials Project"}, "ground_state": {"method": "r²SCAN", "program": "our DFT code", "energy_above_hull_meV_per_atom": 67, "magnetic_order": "none"}, "notes_on_the_results": {"notes": ["Charges from +1 to −1 were calculated, in a supercell of 60 atoms whose images lie 10.3 Å apart. There, at one mean-value k-point, away from Γ, VASP relaxed 13 defect structures with PBEsol, and then, with r²SCAN, the best at each charge that the defect held. A relaxation stops, often at its first step in the second functional, once it is predicted to gain under 4 meV more in the first or 8 meV in the second, and that gain is counted. One that runs out of steps may have up to 50 meV left. The size correction (after Kumagai and Oba) uses a static permittivity of 19 to 41 by axis. Of two sites it is on the one that is lowest at a charge of +1, by 0.25 eV in PBEsol. Its other charges were started only there, and on another site its levels may differ.", "Aligned by the mean electrostatic potential, HSE06's valence-band top lies 0.50 eV below r²SCAN's, and its conduction-band bottom 0.21 eV above r²SCAN's, whose gap is 2.75 eV with the supercell's settings. These values leave out spin–orbit coupling, which narrows the ground state's gap by 0.25 eV. Unless it is said below, a deep level stays put while those edges move, so its depth changes by that edge's shift.", "At a charge of +1, it has 1 Lu at 2.59 Å, 4 Bi at 2.76 to 3.05 Å and 1 O at 3.12 Å, where O had 3 Bi at 2.21 to 2.71 Å and 1 Lu at 2.22 Å, and lies 0.9 Å off the site. At a charge of −1, it has 1 Lu at 2.61 Å, 3 Bi at 2.73 to 3.06 Å and 1 O at 3.06 Å, where O had 3 Bi at 2.21 to 2.71 Å, 1 Lu at 2.22 Å and 1 O at 2.94 Å, and lies 0.6 Å off the site, and one O atom has moved 1.5 Å off its site.", "These energies put the crystal 67 meV per atom above its competing phases of other formulas, so it is taken as level with them, which narrows the chemical potentials' range or fixes them.", "The following capture's numbers are only for information, and aren't settled, since the energy of one of its two charges isn't. At a charge of 0 the defect can capture a hole from the valence-band top, which frees 2.73 eV. The atoms then move, by 9.3 amu^½ Å in mass-weighted distance, and give 1.54 eV to phonons, so the emission peaks at 1.20 eV. Of that relaxation, 0.25 eV is the correction for the cell's size, mostly for the ions' polarisation beyond it. The motion and its forces are only those within the cell. By the forces that set off that motion, the phonons' mean energy is 27 meV, and so the Huang–Rhys factor is 58. That makes the band 0.48 eV wide at half its height in the cold, and 0.69 eV at 300 K. The two states' parabolas cross 0.23 eV up, which is the classical barrier to capture without light. Any error in HSE06's gap passes into these energies. This capture is at the level (+1/0), 2.73 eV above the valence-band top and 0.72 eV below the conduction-band bottom. That isn't among the levels above, since the state at a charge of 0 misses being stable by 0.05 eV where it comes nearest. In that state the electron traps itself. 58% of its orbital is on one Bi, with 6% on one O nearby. The Bi's 4 bonds to O, of 2.17 to 2.61 Å, change by between −0.11 and +1.23 Å, and its bond to Cl, of 3.01 Å, lengthens by 0.06 Å. The Bi moves 0.53 Å relative to those neighbours.", "At a charge of −1 at least one starting structure didn't settle, or rearranged the whole cell, and is left out.", "At a charge of −1, but for the move of the conduction-band bottom to HSE06's, electrons are bound hardly more deeply than in the perfect crystal, if at all, and may lie on the host. So that charge isn't counted. Whether a charge more negative than +1 is stable isn't known, since that turns on an energy that this method can't give.", "These numbers aren't settled, and are only for information. With the Fermi level at the valence-band top, the formation energy came out at 2.44 eV at a charge of 0 and 5.07 eV at −1. Counted from the valence-band top, the runs put the level (+1/−1) at 2.68 eV.", "Cl₂ and O₂ are taken as no richer than at 1000 K and 1 bar, and all else is at 0 K. With the Fermi level less than 0.29 eV above the valence-band top its energy is below zero, so it would form until it had pushed the Fermi level back. No growth is in equilibrium with so unstable a crystal. Its own atoms' chemical potentials are on average 0.07 eV higher than those that are used, and one element's may be many times that, which would shift the formation energies, but not the levels.", "The remaining notes are on the crystal's structure and ground state.", "Without spin–orbit coupling, a wide gap in r²SCAN of an oxide of Bi is typically within about 10% of the measured edge of absorption."]}, "run_times": {"this_property": ["Our DFT code, r²SCAN single point (20 atoms, 54 k-points): 15 s on 4 vCPUs (AMD EPYC).", "Our DFT code, HSE06 single point with band energies (20 atoms, 54 k-points, bands at 1 k-point): 2.3 min on 16 vCPUs (AMD EPYC).", "Our DFT code, r²SCAN single point with band energies (20 atoms, 54 k-points, bands at 4 k-points): 6 s on 4 vCPUs (AMD EPYC 9R45).", "Our DFT code, r²SCAN DFPT Γ-point phonons, permittivity and Born charges with their ground state (20 atoms, 54 k-points, further k-points of its own for the field's response): 3.7 min on 4 vCPUs (Intel Xeon 6975P-C).", "pydefect, finite-size charge corrections, 19 runs: 2 to 3 s each on 4 vCPUs (AMD EPYC), summing to 45 s.", "Its runs, timed or not, include those on the perfect crystal, and any on an element, but not those behind its hull of competing phases."]}}